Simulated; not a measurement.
{"formula": "Mg2ZrNi9", "space_group": "R-3m", "property": "electric field gradients and quadrupole couplings", "method": {"name": "r²SCAN", "program": "our DFT code", "known_error": "In our tests on 74 crystals, none a known magnet or with a U, 83 quadrupole couplings lay typically 10% from the measured ones, but small ones can be far off, and in four salts with nearly degenerate d orbitals Fe's Mössbauer splittings were mostly 1.6 to 3 times too large."}, "notes": ["The gradients are for atoms at rest. Vzz is the tensor's principal value of largest size. A coupling is the size of eQVzz/h, for the isotope's tabulated quadrupole moment Q (Stone, IAEA, INDC(NDS)-0833, 2021). A site's number counts its element's sites in the structure's order.", "The gradients are those of the magnetic state, whose order, uneven filling of the orbitals or slight distortion can give a site a gradient or an asymmetry that the structure's symmetry forbids. Where it makes a site's atoms differ, the largest is given. An NQR line leaves out the hyperfine field of that order, which would split it."], "caution": "Some of these results are doubtful; see the notes after them.", "structure": {"cell": {"a": 4.735, "c": 23.37}, "sites": [["Mg", "6c", 0, 0, 0.1431], ["Zr", "3a", 0, 0, 0], ["Ni", "3b", 0, 0, 0.5], ["Ni", "6c", 0, 0, 0.334], ["Ni", "18h", 0.1655, 0.8345, 0.2498]], "relaxed_in": "r²SCAN", "starting_structure": "a calculated one from the Alexandria database"}, "values": {"sites": {"Mg": {"Vzz_1e21_V_per_m2": 0.09, "asymmetry": 0.0, "Vzz_axis": "along c", "isotope": "25Mg", "quadrupole_coupling_size_MHz": 0.423, "highest_NQR_line_MHz": 0.127}, "Zr": {"Vzz_1e21_V_per_m2": 8.4, "asymmetry": 0.0, "isotope": "91Zr", "quadrupole_coupling_size_MHz": 35.8, "highest_NQR_line_MHz": 10.7}, "Ni1": {"Vzz_1e21_V_per_m2": -1.33, "asymmetry": 0.0, "isotope": "61Ni", "quadrupole_coupling_size_MHz": 5.2, "highest_NQR_line_MHz": 2.6}, "Ni2": {"Vzz_1e21_V_per_m2": -0.32, "asymmetry": 0.0, "isotope": "61Ni", "quadrupole_coupling_size_MHz": 1.27, "highest_NQR_line_MHz": 0.636}, "Ni3": {"Vzz_1e21_V_per_m2": -1.83, "asymmetry": 0.23, "isotope": "61Ni", "quadrupole_coupling_size_MHz": 7.17, "highest_NQR_line_MHz": 3.61}}}, "ground_state": {"method": "r²SCAN", "program": "our DFT code", "energy_above_hull_meV_per_atom": 10, "magnetic_order": "ferromagnetic"}, "notes_on_the_results": {"notes": ["The gradient at Ni1, Ni2 and Ni3 is less sure than the known error says. In our repeats of gradients over 0.3 × 10²¹ V/m² that passed our other checks, our DFT code's and VASP's sizes differed by over a quarter at 17 of 48 sites of Ni and 12 of 44 of Ir, against 4% of all others.", "At Zr, Ni1, Ni2 and Ni3, a coarser mesh of k-points may change the gradient by up to a quarter, or by 0.04 × 10²¹ V/m² where it is small.", "The remaining notes are on the crystal's structure and ground state.", "DFT often gives a metal weak moments that the real one lacks, so this one's may not be real."]}, "run_times": {"this_property": ["Our DFT code, r²SCAN single point with electric field gradients, 2 runs (12 atoms, spin-polarised): 28 s (784 k-points) and 46 s (1,372 k-points) on 16 vCPUs (AMD EPYC)."]}}